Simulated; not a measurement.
{"material": "amorphous SiO₂/largely crystalline HfO₂ with an oxide layer of 50% Mg and 50% Rb", "family": "dipole layers between amorphous silica and largely crystalline hafnia", "design": {"dopant": "Rb", "codopant": "Mg", "share": 50}, "added_cations_1e14_per_cm2": {"Mg": 3.63, "Rb": 3.63}, "method": "Learned potentials made this structure. NEP89 quenched the two films, and PET-MAD relaxed them, and then, with every mass set to 25 u, melted the middle of the stack at 5000 K, held it at 3200 K for 4.5 ps, cooled it to 1400 K in 9 ps and then to 100 K, and relaxed it. r²SCAN at 500 eV (PAW, Γ point, dipole correction) then relaxed it for up to 12 steps, towards 0.12 eV/Å. Atoms tagged 0 stayed where the potentials put them, and those tagged 2 moved as one body. The undoped stacks' and crystalline oxides' values were calculated beforehand in the DFT code, with the same PAW files. A threshold shift is the vacuum step of a blank, which is the same stack with a layer of HfO₂, less this stack's.", "check_against_measurements": "This method missed its check: for six elements, differences between mean shifts were 0.32 V off, where 0.25 was allowed and predicting no change gives 0.44. That supports a large change's direction, and not its size. The other quantities are unchecked. No measured shift was compared for Rb.", "limits": "There is no silicon channel, gate metal or fixed charge, and the layer was put at the interface by hand. The potentials have no explicit long-range electrostatics. PET-MAD's energies favour large dipoles more than r²SCAN's do, so it probably exaggerates differences between layers. The slab's free faces can set its gap. The melt's height is fixed by an assumed volume for each oxide, which the added thickness mostly repeats.", "note": "This is one small glass. Its step scatters from glass to glass by 0.6 to 1.2 V, depending on the layer, so only the mean of many is a prediction. A state's shares are as the DFT code divides it among the atoms, and another division would give other shares.", "zero_of_the_shifts": "The blank only adds HfO₂ to HfO₂, which should shift nothing, yet its vacuum step lies 0.26 ± 0.05 V from that of the stack with no layer, for an unknown cause. So the zero of these shifts is unsure by about that much, and those from the blank were mostly more negative than the measured ones.", "threshold_shift_of_all_cells_V": {"mean": -1.329, "standard_error": 0.092, "cells": 126, "mean_from_the_stack_with_no_layer": -1.071}, "r2SCAN": {"vacuum_step_hafnia_less_silica_eV": 1.618, "slab_gap_eV": 1.258, "highest_filled_state_shares": {"Si": 0.0, "O": 0.95, "Hf": 0.04, "Rb": 0.0, "Mg": 0.0}, "lowest_empty_state_shares": {"Si": 0.47, "O": 0.52, "Hf": 0.0, "Rb": 0.0, "Mg": 0.0}, "threshold_shift_V": -3.158, "largest_force_left_eV_per_angstrom": 0.175, "dopants": {"Mg": {"effective_coordination_number": 4.06, "oxygen_bond_angstrom": 2.019, "share_of_its_oxygens_on_Si": 0.29, "share_of_its_oxygens_on_Hf": 0.82}, "Rb": {"effective_coordination_number": 5.12, "oxygen_bond_angstrom": 2.868, "share_of_its_oxygens_on_Si": 0.55, "share_of_its_oxygens_on_Hf": 0.7}}, "Si_O_Si_bridges": 41, "oxygens_on_one_Si": 13, "O_O_bonds": 0}, "structure_from_the_learned_potentials": {"cell_angstrom": [10.5, 10.5, 29.0], "elements": "Si O Si O O O O Si Si Si O Si Si O O O O O Si O O O Si Si O O Si O O Si Si O Si O O O O O Si O O Si O O O O O Si Si O O O O Si Si O O O O O O Si Si O O O O Si O Si O O O Hf Hf O Hf Hf O Hf Hf O O O O O O O O O Hf Hf Hf O O O O O O O Hf Hf Hf Hf O O O O Hf O O O Hf O O Hf O O O O O Hf O O O O O Hf O O O O Hf O Hf Hf Hf Hf O O O O O Hf O O Rb Rb Rb O O Mg Rb Mg Mg Mg O O", "tags": "11111001000011011001110101010110000100111000010100101100000111001011101122211121121121111122211112121112121211111212221211212212111211111211122111111111111111", "positions_angstrom": [[6.206, 7.131, 9.245], [0.15, 0.666, 12.131], [1.744, 4.177, 10.584], [4.568, 2.32, 14.78], [7.167, 0.297, 9.716], [4.228, 0.771, 5.965], [3.615, 0.023, 8.32], [10.192, 6.303, 10.12], [8.544, 1.323, 6.081], [1.654, 8.799, 6.585], [7.317, 7.693, 6.062], [6.32, 3.353, 6.117], [7.602, 2.552, 13.163], [4.968, 2.145, 10.044], [10.498, 6.438, 8.506], [8.978, 5.19, 10.245], [0.919, 5.535, 10.897], [3.289, 8.769, 6.416], [4.272, 9.977, 6.935], [6.638, 8.297, 10.165], [3.684, 1.766, 12.377], [9.822, 1.432, 16.22], [1.027, 1.058, 5.796], [5.954, 3.048, 9.145], [3.034, 5.487, 7.982], [5.354, 4.562, 9.065], [7.544, 6.204, 6.705], [9.969, 7.67, 10.891], [8.376, 9.32, 7.945], [5.015, 1.504, 11.565], [8.737, 3.598, 10.543], [3.107, 3.1, 7.091], [0.102, 6.146, 6.926], [7.594, 2.522, 5.532], [7.888, 10.376, 5.665], [9.854, 2.534, 10.081], [9.104, 5.886, 6.398], [1.35, 9.315, 8.127], [3.229, 2.37, 13.902], [9.781, 0.038, 9.832], [1.372, 2.883, 11.444], [2.081, 4.222, 7.626], [1.308, 1.248, 7.402], [0.946, 4.78, 6.619], [2.177, 1.953, 5.018], [2.669, 3.875, 13.918], [8.712, 1.345, 7.725], [6.697, 9.808, 10.906], [7.343, 9.203, 6.665], [6.665, 4.953, 6.124], [6.341, 2.066, 12.25], [1.139, 9.95, 5.538], [5.231, 10.343, 11.346], [3.995, 5.361, 9.273], [8.544, 0.18, 8.849], [5.803, 9.532, 7.057], [6.145, 2.661, 7.596], [0.892, 7.412, 6.277], [7.179, 6.339, 8.284], [8.538, 3.417, 12.116], [1.474, 3.742, 9.029], [0.486, 1.572, 10.811], [2.012, 0.276, 8.513], [4.918, 3.121, 5.28], [3.284, 4.786, 10.592], [10.025, 1.533, 5.436], [1.731, 0.809, 9.989], [9.398, 10.354, 16.315], [7.4, 3.216, 9.76], [3.613, 2.255, 5.791], [4.646, 6.893, 9.446], [7.754, 9.571, 12.071], [2.053, 9.667, 22.133], [9.059, 7.996, 23.263], [0.32, 5.559, 21.655], [1.766, 7.149, 17.801], [9.041, 2.565, 20.887], [0.02, 1.37, 14.189], [9.068, 4.57, 22.16], [3.417, 3.457, 18.201], [5.702, 7.754, 19.426], [7.309, 6.751, 23.391], [5.492, 1.788, 19.203], [7.282, 1.222, 20.918], [5.557, 1.604, 22.837], [2.08, 1.976, 19.098], [5.378, 10.259, 17.607], [2.007, 1.34, 14.339], [2.183, 9.911, 18.402], [6.122, 6.892, 17.677], [3.8, 0.268, 22.67], [7.301, 0.268, 22.682], [5.556, 8.004, 23.257], [4.105, 8.97, 19.639], [3.745, 3.673, 20.377], [7.131, 2.228, 16.812], [7.391, 8.993, 19.446], [3.811, 9.19, 23.973], [7.82, 10.047, 16.275], [9.059, 1.6, 22.853], [0.473, 0.41, 18.998], [8.598, 3.367, 16.077], [3.923, 0.415, 18.853], [3.82, 5.562, 21.653], [3.815, 6.407, 19.764], [2.058, 1.604, 22.835], [7.342, 6.281, 19.764], [2.048, 7.097, 21.456], [7.013, 4.983, 18.17], [3.756, 1.103, 20.875], [10.063, 9.704, 17.592], [9.195, 4.202, 17.835], [2.014, 2.671, 21.098], [5.57, 4.576, 22.15], [7.314, 3.728, 20.323], [0.298, 0.266, 22.68], [5.55, 7.096, 21.451], [3.809, 6.749, 23.394], [8.384, 1.229, 13.679], [0.305, 9.186, 23.982], [1.936, 4.313, 17.211], [7.473, 9.697, 14.28], [7.299, 9.189, 23.982], [5.192, 4.291, 17.894], [2.068, 4.574, 22.152], [0.31, 6.745, 23.4], [0.217, 5.806, 15.674], [7.324, 5.56, 21.653], [0.296, 3.631, 20.613], [7.324, 3.539, 14.354], [9.141, 1.411, 19.145], [5.558, 9.669, 22.121], [5.536, 1.193, 16.179], [0.314, 9.036, 19.923], [0.275, 5.73, 17.612], [9.159, 7.915, 19.528], [5.61, 2.606, 21.0], [2.055, 7.999, 23.262], [9.121, 7.068, 17.732], [7.412, 7.808, 14.565], [0.417, 1.14, 20.908], [9.062, 7.093, 21.455], [9.053, 9.663, 22.136], [2.236, 7.942, 19.489], [10.184, 3.274, 14.612], [5.72, 10.39, 14.614], [5.068, 5.18, 15.012], [9.085, 5.911, 13.504], [2.229, 8.906, 15.832], [0.218, 6.285, 19.742], [3.783, 1.766, 17.183], [1.319, 4.298, 15.226], [2.687, 8.811, 11.161], [7.634, 7.222, 16.401], [9.641, 9.495, 11.446], [7.221, 0.593, 18.913], [9.939, 9.888, 14.8], [7.536, 5.184, 16.26]]}, "structure_after_r2SCAN": {"cell_angstrom": [10.5, 10.5, 29.0], "elements": "Si O Si O O O O Si Si Si O Si Si O O O O O Si O O O Si Si O O Si O O Si Si O Si O O O O O Si O O Si O O O O O Si Si O O O O Si Si O O O O O O Si Si O O O O Si O Si O O O Hf Hf O Hf Hf O Hf Hf O O O O O O O O O Hf Hf Hf O O O O O O O Hf Hf Hf Hf O O O O Hf O O O Hf O O Hf O O O O O Hf O O O O O Hf O O O O Hf O Hf Hf Hf Hf O O O O O Hf O O Rb Rb Rb O O Mg Rb Mg Mg Mg O O", "tags": "11111001000011011001110101010110000100111000010100101100000111001011101122211121121121111122211112121112121211111212221211212212111211111211122111111111111111", "positions_angstrom": [[6.253, 7.156, 9.282], [0.221, 0.683, 12.127], [1.761, 4.221, 10.586], [4.616, 2.1, 14.954], [7.182, 0.281, 9.742], [4.228, 0.771, 5.965], [3.615, 0.023, 8.32], [10.159, 6.292, 10.114], [8.544, 1.323, 6.081], [1.654, 8.799, 6.585], [7.317, 7.693, 6.062], [6.32, 3.353, 6.117], [7.667, 2.641, 13.181], [4.986, 2.152, 10.072], [10.498, 6.438, 8.506], [8.965, 5.155, 10.15], [0.871, 5.523, 10.909], [3.289, 8.769, 6.416], [4.272, 9.977, 6.935], [6.673, 8.292, 10.243], [3.782, 1.817, 12.477], [9.885, 1.514, 16.202], [1.027, 1.058, 5.796], [5.97, 3.044, 9.158], [3.034, 5.487, 7.982], [5.35, 4.544, 9.07], [7.544, 6.204, 6.705], [9.844, 7.626, 10.89], [8.376, 9.32, 7.945], [5.093, 1.572, 11.612], [8.768, 3.584, 10.53], [3.107, 3.1, 7.091], [0.102, 6.146, 6.926], [7.594, 2.522, 5.532], [7.888, 10.376, 5.665], [9.912, 2.53, 10.102], [9.104, 5.886, 6.398], [1.35, 9.315, 8.127], [3.324, 2.34, 14.05], [9.778, 0.005, 9.81], [1.449, 2.923, 11.469], [2.081, 4.222, 7.626], [1.308, 1.248, 7.402], [0.946, 4.78, 6.619], [2.177, 1.953, 5.018], [2.805, 3.848, 14.13], [8.712, 1.345, 7.725], [6.768, 9.817, 10.979], [7.343, 9.203, 6.665], [6.665, 4.953, 6.124], [6.388, 2.214, 12.269], [1.139, 9.95, 5.538], [5.339, 10.416, 11.456], [4.013, 5.391, 9.266], [8.544, 0.18, 8.849], [5.803, 9.532, 7.057], [6.145, 2.661, 7.596], [0.892, 7.412, 6.277], [7.179, 6.339, 8.284], [8.609, 3.474, 12.112], [1.494, 3.75, 9.036], [0.574, 1.62, 10.842], [2.012, 0.276, 8.513], [4.918, 3.121, 5.28], [3.285, 4.848, 10.589], [10.025, 1.533, 5.436], [1.753, 0.856, 9.971], [9.515, 10.442, 16.373], [7.431, 3.165, 9.752], [3.613, 2.255, 5.791], [4.701, 6.896, 9.408], [7.83, 9.572, 12.142], [2.132, 9.238, 22.418], [9.138, 7.566, 23.548], [0.399, 5.13, 21.94], [1.889, 6.772, 18.189], [9.121, 2.155, 21.217], [0.036, 1.43, 14.183], [9.147, 4.14, 22.446], [3.457, 3.144, 18.47], [5.773, 7.336, 19.75], [7.389, 6.321, 23.676], [5.611, 1.44, 19.48], [7.366, 0.8, 21.217], [5.636, 1.174, 23.123], [2.18, 1.606, 19.348], [5.556, 10.04, 17.799], [2.048, 1.316, 14.337], [2.304, 9.53, 18.729], [6.215, 6.594, 17.946], [3.879, -0.161, 22.955], [7.38, -0.162, 22.967], [5.635, 7.575, 23.542], [4.282, 8.655, 19.863], [3.821, 3.303, 20.642], [7.113, 2.285, 16.812], [7.459, 8.595, 19.757], [3.89, 8.761, 24.258], [7.926, 10.174, 16.377], [9.139, 1.17, 23.139], [0.575, 0.056, 19.252], [8.628, 3.341, 16.109], [4.046, 0.089, 19.083], [3.899, 5.133, 21.939], [3.918, 6.076, 20.05], [2.138, 1.174, 23.121], [7.426, 5.845, 20.012], [2.127, 6.667, 21.742], [7.058, 4.679, 18.336], [3.84, 0.704, 21.143], [10.378, 9.762, 17.491], [9.219, 3.988, 17.945], [2.102, 2.251, 21.393], [5.649, 4.147, 22.436], [7.406, 3.302, 20.67], [0.378, -0.164, 22.966], [5.629, 6.666, 21.736], [3.888, 6.319, 23.679], [8.424, 1.3, 13.677], [0.384, 8.756, 24.267], [1.971, 3.994, 17.456], [7.616, 9.628, 14.409], [7.378, 8.759, 24.267], [5.214, 4.008, 18.133], [2.148, 4.144, 22.437], [0.389, 6.315, 23.685], [0.393, 5.717, 15.95], [7.404, 5.131, 21.938], [0.38, 3.21, 20.902], [7.409, 3.65, 14.356], [9.213, 1.013, 19.405], [5.637, 9.239, 22.406], [5.646, 0.982, 16.392], [0.31, 8.67, 20.06], [0.34, 5.436, 17.91], [9.2, 7.484, 19.868], [5.697, 2.204, 21.309], [2.134, 7.57, 23.547], [9.267, 6.888, 17.969], [7.645, 7.776, 14.827], [0.507, 0.731, 21.189], [9.141, 6.663, 21.74], [9.132, 9.234, 22.421], [2.401, 7.621, 19.817], [10.274, 3.319, 14.598], [5.814, 10.211, 14.73], [5.107, 5.004, 15.348], [9.311, 5.899, 13.646], [1.73, 8.346, 16.16], [0.191, 5.826, 20.002], [3.904, 1.493, 17.416], [1.425, 4.173, 15.456], [3.172, 9.616, 13.072], [7.736, 7.052, 16.676], [9.722, 9.479, 11.425], [7.3, 0.148, 19.292], [9.939, 9.944, 14.807], [7.589, 5.088, 16.432]]}, "run_times": ["melt and quench of 2 cells with the learned potential PET-MAD, 64 runs (158 atoms): 4,064 to 5,571 s each on 4 vCPUs (AMD EPYC).", "r²SCAN relaxation, 126 runs (158 atoms): 115 to 1,168 s each on 16 vCPUs (AMD EPYC, Intel Xeon).", "HSE06 single point, 4 runs (158 atoms): 514 to 966 s each on 16 vCPUs (AMD EPYC, Intel Xeon)."]}